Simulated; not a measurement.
{"material": "amorphous Si₇₅Al₂₅ oxynitride with 5% N", "family": "silicate glasses and oxynitrides", "design": {"base": "Si", "second": "Al", "second_percent": 25, "third": null, "third_percent": 0, "fourth": null, "fourth_percent": 0, "nitrogen": 5}, "nominal_atomic_percent": {"Al": 8.84, "N": 3.23, "O": 61.42, "Si": 26.51}, "method": "One cell of this glass, which learned potentials quenched from the melt and DFT then relaxed. One cell's values scatter about the glass's. Springs kept the hot anions from pairing. So fast a quench leaves more disorder than a real glass has, and the composition may really crystallise or unmix. VASP then calculated the cells in r²SCAN+rVV10 at one k-point, without spin. A cell counts as relaxed if no force is over 0.15 eV/Å. A learned potential proposes how the ions follow a strain or a field, and directions in which it slides are pinned. That can leave one cell's modulus a fifth too high. The moduli are Voigt's averages, an upper bound. Neighbours are counted within 1.32 times the cation's usual distance to its three nearest anions, and their means are over the cations. The mean bond length averages each kind of bond's median. The formation energy is from the elements' crystals and molecules, whose runs had their own cutoff and k-meshes, with no correction. The electrons' responses are plain r²SCAN's. The spectrum is of independent electrons on a finer mesh, with the empty bands raised by HSE06's shift. Tauc's line is fitted where α is 30,000 to 200,000 per cm, and no gap is given where it ends well below the cells' lowest transitions. The index is at 633 nm, from ε∞ in a finite field, with that spectrum's dispersion.", "check_against_measurements": {"summary": "Against measurements on dense films and bulk glasses of oxides and oxynitrides, this method's mean error, and its root-mean-square error in a change, were: density 1% low and 5% (45 cases); Young's modulus 18% low and 21% (29 cases); index 1% high and 3% (34 cases); dielectric constant κ 3% low and 37% (76 cases); Tauc gap 13% low and 23% (31 cases, and 1 with no value). Over amorphous materials of all sorts, they were 1% high and 2% for 50 bond lengths, and 1% high and 13% for 53 coordination numbers. No formation energy or thermal conductivity was compared.", "properties": {"density": {"bar": "met", "least_change_taken_as_resolved": "12%"}, "Young's modulus": {"bar": "missed, with an error in a change of 21% (23% among films), against a bar of 11% and 64% for predicting no change", "least_change_taken_as_resolved": "26%"}, "refractive index": {"bar": "missed, with an error in a change of 4.1% among films, against a bar of 3.5% and 19% for predicting no change", "least_change_taken_as_resolved": "7%"}, "dielectric constant κ": {"bar": "missed, with an error in a change of 37% (45% among films), against a bar of 15% and 90% for predicting no change", "least_change_taken_as_resolved": "57%"}, "Tauc gap": {"bar": "missed, with an error in a change of 23%, against a bar of 9% and 39% for predicting no change", "least_change_taken_as_resolved": "26%"}, "mean bond length": {"bar": "missed, with an error in a change of 2.7% among films, against a bar of 2% and 22% for predicting no change", "least_change_taken_as_resolved": "4%"}, "mean coordination number": {"bar": "missed, with an error in a change of 13% (15% among films), against a bar of 10% and 69% for predicting no change", "least_change_taken_as_resolved": "17%"}}}, "atoms_in_the_cell": {"Al": 9, "N": 3, "O": 61, "Si": 26}, "density_g_per_cm3": 2.425, "youngs_modulus_gpa": 77.104, "mean_coordination": 3.971, "mean_bond_length_angstrom": 1.658, "formation_energy_ev_per_atom": -2.905, "bulk_modulus_gpa": 42.84, "shear_modulus_gpa": 32.126, "failures": [], "structure_from_the_learned_potential": {"cubic_cell_side_angstrom": 11.098, "positions_angstrom": {"Al": [[0.929, 0.353, 9.413], [4.094, 10.687, 10.165], [7.014, 0.737, 9.009], [9.502, 9.763, 8.076], [5.291, 5.783, 4.379], [4.31, 5.791, 1.204], [0.158, 10.579, 3.786], [1.102, 4.802, 7.507], [6.435, 9.415, 8.248]], "N": [[6.16, 9.574, 6.424], [7.554, 3.836, 0.127], [9.445, 3.811, 4.528]], "O": [[4.053, 8.977, 4.443], [2.601, 5.092, 6.801], [10.781, 0.507, 2.49], [5.866, 10.772, 2.398], [9.436, 4.905, 2.017], [0.563, 10.16, 10.487], [2.99, 2.419, 4.958], [6.951, 8.503, 2.217], [10.696, 4.924, 6.708], [8.137, 1.779, 9.645], [5.103, 4.401, 7.539], [3.557, 9.218, 6.996], [0.292, 7.213, 2.099], [2.692, 8.388, 2.049], [5.558, 10.847, 9.205], [10.845, 0.066, 7.973], [7.232, 3.922, 2.814], [1.212, 7.641, 10.861], [1.89, 10.309, 3.746], [3.986, 0.206, 0.637], [6.962, 2.689, 5.061], [8.655, 3.058, 6.978], [5.307, 2.837, 9.689], [0.938, 3.85, 0.592], [9.429, 1.899, 0.786], [8.884, 9.263, 6.529], [2.773, 3.466, 2.471], [8.404, 10.663, 1.695], [6.378, 1.945, 7.622], [4.49, 1.714, 2.934], [4.283, 0.248, 5.688], [7.676, 10.04, 4.192], [3.811, 8.902, 9.637], [10.103, 8.539, 9.18], [3.979, 6.587, 8.447], [6.018, 1.781, 0.795], [6.906, 6.471, 4.102], [4.58, 6.881, 11.027], [1.859, 0.696, 6.652], [0.003, 2.466, 6.556], [10.229, 6.411, 4.208], [3.798, 2.13, 7.51], [4.905, 4.239, 0.787], [1.59, 7.732, 4.301], [2.672, 10.896, 9.026], [7.91, 10.338, 8.688], [2.44, 5.84, 1.432], [10.439, 9.04, 3.745], [4.959, 6.556, 2.668], [0.982, 1.975, 9.838], [7.197, 6.158, 1.395], [0.626, 4.607, 3.137], [8.462, 1.631, 3.2], [10.002, 3.62, 10.039], [1.419, 8.594, 8.474], [10.72, 0.185, 5.285], [4.687, 4.198, 4.09], [4.701, 6.388, 5.872], [6.16, 7.96, 9.099], [1.187, 4.514, 9.167], [7.985, 0.549, 6.248]], "Si": [[3.238, 1.379, 6.157], [1.62, 4.386, 1.909], [0.05, 7.639, 3.679], [7.52, 2.059, 6.423], [4.578, 9.743, 5.803], [0.248, 0.852, 6.544], [7.696, 10.06, 5.79], [4.732, 7.449, 9.577], [9.322, 0.88, 2.028], [7.263, 10.02, 2.641], [5.066, 2.914, 8.099], [9.964, 3.607, 6.166], [8.036, 3.015, 3.873], [3.783, 2.975, 3.641], [0.516, 3.468, 10.174], [2.8, 9.358, 8.37], [7.888, 4.72, 1.55], [6.596, 7.017, 2.629], [5.922, 3.238, 0.083], [5.035, 0.848, 1.701], [8.794, 2.774, 10.688], [1.658, 7.381, 1.296], [0.453, 8.689, 9.845], [10.18, 4.966, 3.478], [4.075, 5.637, 7.121], [2.598, 8.886, 3.661]]}}, "structure_relaxed_by_dft": {"cubic_cell_side_angstrom": 11.089, "positions_angstrom": {"Al": [[0.93, 0.354, 9.396], [4.088, 10.685, 10.147], [7.017, 0.726, 8.975], [9.497, 9.738, 8.076], [5.291, 5.776, 4.387], [4.304, 5.784, 1.216], [0.164, 10.581, 3.783], [1.096, 4.842, 7.504], [6.431, 9.394, 8.251]], "N": [[6.17, 9.562, 6.424], [7.546, 3.83, 0.113], [9.423, 3.809, 4.52]], "O": [[4.066, 8.972, 4.437], [2.59, 5.104, 6.779], [10.785, 0.519, 2.484], [5.876, 10.768, 2.391], [9.423, 4.905, 2.008], [0.578, 10.149, 10.473], [2.981, 2.41, 4.956], [6.95, 8.494, 2.242], [10.682, 4.931, 6.704], [8.129, 1.789, 9.602], [5.093, 4.4, 7.512], [3.563, 9.199, 6.992], [0.298, 7.216, 2.098], [2.702, 8.382, 2.056], [5.557, 10.837, 9.193], [10.825, 0.052, 7.97], [7.222, 3.908, 2.795], [1.227, 7.63, 10.853], [1.894, 10.305, 3.761], [3.98, 0.195, 0.637], [6.946, 2.665, 5.044], [8.621, 3.088, 6.972], [5.283, 2.854, 9.682], [0.953, 3.837, 0.59], [9.419, 1.886, 0.76], [8.898, 9.256, 6.52], [2.781, 3.473, 2.481], [8.415, 10.639, 1.684], [6.357, 1.95, 7.612], [4.489, 1.71, 2.934], [4.276, 0.244, 5.695], [7.68, 10.064, 4.194], [3.806, 8.899, 9.632], [10.091, 8.518, 9.186], [3.961, 6.576, 8.449], [6.008, 1.775, 0.786], [6.912, 6.443, 4.103], [4.554, 6.883, 11.036], [1.841, 0.695, 6.649], [11.057, 2.457, 6.562], [10.22, 6.407, 4.2], [3.782, 2.125, 7.513], [4.908, 4.238, 0.801], [1.593, 7.727, 4.305], [2.667, 10.886, 9.008], [7.91, 10.311, 8.688], [2.438, 5.833, 1.442], [10.436, 9.042, 3.735], [4.951, 6.546, 2.683], [0.986, 1.979, 9.81], [7.178, 6.151, 1.391], [0.621, 4.598, 3.135], [8.456, 1.62, 3.181], [10.002, 3.63, 10.031], [1.417, 8.575, 8.46], [10.701, 0.188, 5.274], [4.697, 4.187, 4.111], [4.7, 6.408, 5.87], [6.148, 7.944, 9.104], [1.201, 4.527, 9.157], [7.988, 0.557, 6.274]], "Si": [[3.225, 1.372, 6.16], [1.622, 4.378, 1.913], [0.052, 7.637, 3.679], [7.506, 2.066, 6.42], [4.589, 9.731, 5.806], [0.228, 0.849, 6.543], [7.705, 10.058, 5.792], [4.716, 7.439, 9.58], [9.324, 0.876, 2.011], [7.27, 10.015, 2.642], [5.05, 2.918, 8.091], [9.943, 3.616, 6.165], [8.023, 3.001, 3.859], [3.786, 2.97, 3.649], [0.525, 3.472, 10.158], [2.796, 9.344, 8.358], [7.878, 4.714, 1.534], [6.592, 7.005, 2.636], [5.914, 3.236, 0.08], [5.029, 0.844, 1.698], [8.787, 2.773, 10.657], [1.668, 7.376, 1.298], [0.455, 8.672, 9.841], [10.165, 4.959, 3.472], [4.067, 5.643, 7.109], [2.606, 8.883, 3.667]]}}, "run_times": ["melt and quench on the learned potential PET-MAD-S 1.6 (with VASP's single points, to correct its pressure), 6 runs (99 to 102 atoms): 2,800 to 7,708 s each on 4 vCPUs (AMD EPYC, Intel Xeon).", "r²SCAN+rVV10 relaxation in VASP, 6 runs (99 to 102 atoms): 373 to 1,316 s each on 16 vCPUs (AMD EPYC).", "r²SCAN response to a field in VASP, 4 runs (99 atoms): 1,280 to 1,592 s each on 16 vCPUs (AMD EPYC).", "r²SCAN response to a field in VASP (again, by damped steps, as the Born charges had missed their sum rule), 3 runs (99 atoms): 1,420 to 2,184 s each on 16 vCPUs (AMD EPYC).", "r²SCAN+rVV10 force constants in VASP, 4 runs (99 atoms): 484 to 595 s each on 16 vCPUs (AMD EPYC, Intel Xeon).", "r²SCAN+rVV10 elastic constants in VASP, 5 runs (99 to 102 atoms): 884 to 1,182 s each on 16 vCPUs (AMD EPYC).", "HSE06 levels in VASP, 4 runs (99 atoms): 92 to 196 s each on 16 vCPUs (AMD EPYC).", "r²SCAN optical spectrum in VASP, 4 runs (99 atoms): 510 to 707 s each on 16 vCPUs (AMD EPYC).", "r²SCAN+rVV10 elastic constants in VASP, with no result: 1,281 s on 16 vCPUs (AMD EPYC)."]}